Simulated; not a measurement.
{"formula": "LaEuH5", "space_group": "I4_1md", "property": "orbital make-up of the electronic states", "method": {"name": "r²SCAN, with Löwdin's projections of the states", "program": "our DFT code", "known_error": "In our tests on 61 crystals, our DFT code and VASP agreed within 0.05 eV on a centre and 1 point on a share nine times in ten, but another choice of orbitals often changes a share by 10 to 60% of itself, and typically moves a centre by 0.1 eV, or by 0.3 for an early metal's d and 0.7 for a metal's p."}, "notes": ["Our DFT code projects the states on free atoms' orbitals, made orthogonal by Löwdin's method, and our own script averages over energy, so counts and shares are approximate.", "A shell's centre is the mean energy of the middle 80% of its filled states, over all its element's atoms, and its marks are the means around their 10% and 90% points. Its count includes its share of the bonds, so a formally empty shell has one too.", "Energies are from the Fermi level, and states are counted down to −12 eV, or −17 for La 5d and Eu 5d. A shell may have gaps between its marks, so its centre is a mean and needn't be a level. Weight in a distant band can pull a mark far out, and the centre too.", "Densities of states are of both spins, and are converged to about 5%, except beside narrow peaks and in dips. Those at the Fermi level are averaged over about 0.1 eV, so beside a steep edge they take in its tail.", "Most metals' empty p shells aren't projected on, so their neighbours' counts and shares take in part of that weight.", "The d shells of La and Eu are wide enough to take in part of the neighbours' states, so their weight in the filled states and at the Fermi level can be too high.", "The f shell of La is empty in the free atom, so its count is mixed in from other states, and its weight in the filled states and at the Fermi level depends much on the projection.", "These states are calculated without spin–orbit coupling, which would split Eu 4f.", "The remaining notes are on the crystal's structure and ground state.", "r²SCAN can make the volume of a compound of divalent Eu 5% too small.", "r²SCAN can choose the wrong magnetic order in a metal."], "caution": "Some of these results are doubtful; see the notes after them.", "values": {"filled_shells": {"La 5d": {"electrons_per_atom": 1.8, "centre_eV": -3.96, "lower_mark_eV": -5.0, "upper_mark_eV": -1.9}, "La 4f": {"electrons_per_atom": 0.2, "centre_eV": -3.08, "lower_mark_eV": -4.1, "upper_mark_eV": -1.5}, "Eu 5d": {"electrons_per_atom": 1.4, "centre_eV": -3.88, "lower_mark_eV": -5.0, "upper_mark_eV": -2.1}, "Eu 4f": {"electrons_per_atom": 6.8, "centre_eV": -0.24, "lower_mark_eV": -0.4, "upper_mark_eV": -0.1}, "H 1s": {"electrons_per_atom": 1.1, "centre_eV": -3.96, "lower_mark_eV": -5.4, "upper_mark_eV": -2.7}}, "states_at_the_fermi_level_per_eV_per_atom": 0.38, "mean_states_per_eV_per_atom_in_ranges_from_the_fermi_level": {"−1.5 to 0 eV": 0.67, "−0.3 to 0 eV": 2.11, "0 to 0.3 eV": 0.12, "0 to 1.5 eV": 0.18}, "shares_at_the_fermi_level_percent": {"Eu 4f": 90, "La 5d": 5, "Eu 5d": 3, "H 1s": 2, "La 4f": 1}, "states_at_the_fermi_level_per_eV_per_atom_of_its_element": {"La 5d": 0.12, "La 4f": 0.014, "Eu 5d": 0.069, "Eu 4f": 2.42, "H 1s": 0.009}}, "structure": {"cell": {"a": 5.611, "c": 11.052}, "sites": [["La", "4a", 0, 0, 0], ["Eu", "4a", 0, 0, 0.4732], ["H", "4a", 0, 0, 0.2314], ["H", "16c", 0.2197, 0.2479, 0.8612]], "relaxed_in": "r²SCAN", "starting_structure": "a calculated one, made by putting other elements into a structure from the Materials Project or the Crystallography Open Database and relaxing it with the learned potential PET-OMat"}, "ground_state": {"method": "r²SCAN", "program": "our DFT code", "energy_above_hull_meV_per_atom": 0, "magnetic_order": "ferromagnetic"}, "notes_on_the_results": {"notes": ["Averaged over about 0.1 eV, the curve that gives the ranges' means has 0.801 at its own Fermi level, so the figures at the Fermi level depend much on how the states are smeared and sampled.", "Within 1.5 eV of the Fermi level the density of states, per eV and atom and averaged over about 0.1 eV, is highest (2.85) at −0.30 eV. It stays above half of that from −0.42 to −0.08 eV. Unaveraged, it is under 0.002, as in a gap or a very light band, from about −2.10 to −0.75 eV.", "The remaining notes are on the crystal's structure and ground state.", "r²SCAN puts europium's filled 4f states too high, which often closes a gap, and then makes its magnetic order unreliable. In that functional the crystal's electrons nearly fill whole bands, so the real one may well be a semiconductor."]}, "run_times": {"this_property": ["Our DFT code, r²SCAN single point with density of states (14 atoms, 7×7×7 k-mesh, 13×13×13 k-mesh for the density of states, spin-polarised): 86 s on 16 vCPUs (Intel Xeon)."]}}